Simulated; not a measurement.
{"formula": "InGaO3", "space_group": "P6_3/mmc", "property": "point defect", "of": {"defect": "interstitial Ga"}, "method": {"name": "r²SCAN supercell at one k-point, searched from several starting structures in PBEsol, corrected for its size, and set against HSE06's band edges, with the energies of the states that are stable or nearly so from a larger supercell of 190 atoms", "program": "VASP 6.6.1, with our DFT code for the band edges and the permittivity, and pydefect 0.10.1 for the correction", "known_error": "This sort of defect wasn't checked systematically, but donors' levels deeper than 0.1 eV were 0.4 eV from measured ones on average, and anion vacancies' 0.6 eV; formation energies were 0.5 eV off for Schottky and Frenkel pairs, nearly all in halides, and a like calculation of neutral oxygen vacancies was 0.8 eV off; those tests had no larger supercell."}, "notes": ["Charges from +3 to +1 were calculated, in a supercell of 90 atoms whose images lie 10.0 Å apart. There, at one mean-value k-point, away from Γ, VASP relaxed ten defect structures with PBEsol, and then, with r²SCAN, the best at each charge that the defect held. A relaxation stops, often at its first step in the second functional, once it is predicted to gain under 4 meV more in the first or 8 meV in the second, and that gain is counted. One that runs out of steps may have up to 50 meV left. The size correction (after Kumagai and Oba) uses a static permittivity of 9.6 to 16.1 by axis.", "The remaining notes are on the crystal's structure and ground state.", "The gap of an oxide of Zn, Cd, In or tetravalent Sn in r²SCAN is often half the real one."], "caution": "Some of these results are doubtful; see the notes after them.", "values": {"host_band_gap_eV": 3.28, "stable_charges": [3, 1], "further_charges_may_be_stable": true, "transition_levels": [{"charges": "+3/+1", "above_valence_band_eV": 2.83, "below_conduction_band_eV": 0.45}], "formation_energy_with_fermi_level_at_valence_band_top_eV": {"+3": -4.49, "+2": -1.66, "+1": 1.17}, "formation_energy_with_fermi_level_in_mid_gap_eV": 0.42, "growth_for_these_energies": {"favours_the_defect": "most", "chemical_potentials_from_elements_at_0_K_eV": {"Ga": -0.59}, "in_equilibrium_with": ["solid Ga₂O₃ from the Materials Project", "solid InO from Alexandria"]}, "opposite_growth": {"chemical_potentials_from_elements_at_0_K_eV": {"Ga": -3.58}, "in_equilibrium_with": ["O₂ gas at 1000 K and 1 bar", "solid In₂O₃ from the Materials Project"], "adds_to_formation_energy_eV": 2.99}, "capture_of_a_carrier": {"charge_before": 1, "captures": "hole", "zero_phonon_line_eV": 2.83, "relaxation_energy_eV": 0.58, "mean_phonon_energy_meV": 57, "huang_rhys_factor": 10.3, "classical_barrier_to_nonradiative_capture_eV": 2.16, "emission_peak_if_radiative_eV": 2.24, "emission_width_at_300_K_eV": 0.48}}, "structure": {"cell": {"a": 3.321, "c": 12.045}, "sites": [["In", "2a", 0, 0, 0], ["Ga", "2c", "1/3", "2/3", 0.25], ["O", "2b", 0, 0, 0.25], ["O", "4f", "1/3", "2/3", 0.0875]], "relaxed_in": "r²SCAN", "starting_structure": "a measured one from the Crystallography Open Database"}, "ground_state": {"method": "r²SCAN", "program": "our DFT code", "energy_above_hull_meV_per_atom": 0, "magnetic_order": "none"}, "notes_on_the_results": {"notes": ["Aligned by the mean electrostatic potential, HSE06's valence-band top lies 0.80 eV below r²SCAN's, and its conduction-band bottom 0.25 eV above r²SCAN's, whose gap is 2.22 eV with the supercell's settings. Unless it is said below, a deep level stays put while those edges move, so its depth changes by that edge's shift.", "With r²SCAN, VASP also relaxed the states that are stable or nearly so in a larger supercell, of 190 atoms whose images lie 13.8 Å apart, and corrected them likewise. That changed their energies by −0.26 eV at +3, −0.12 eV at +2 and −0.09 eV at +1. The results include those changes, while the structures, the relaxation that follows a capture and any other state's energy are the first cell's. Counting from the valence-band top, the first cell alone gave (+3/+2) at 2.69 eV; (+2/+1) at 2.79 eV; (+1/0) shallow, about 0.024 eV from the conduction-band bottom by a hydrogen-like model. Not all of that is settled. A still larger cell might move the formation energy by up to as much again, either way.", "The level (+3/+1) takes more than one electron at once, but there the charge +2 lies 0.00 eV higher, so near that a negative U isn't shown.", "At a charge of +3, it has 5 O at 1.83 to 2.13 Å. At a charge of +1, it has 4 O at 1.86 to 1.96 Å, and one In atom has moved 1.1 Å away from it.", "From its element at 0 K, whatever else that would form, it costs 0.59 eV less.", "At a charge of +1 the defect can capture a hole from the valence-band top, which frees 2.83 eV. The atoms then move, by 1.2 amu^½ Å in mass-weighted distance, and give 0.58 eV to phonons, so the emission peaks at 2.24 eV. Of that relaxation, 0.24 eV is the correction for the cell's size, mostly for the ions' polarisation beyond it. The motion and its forces are only those within the cell. By the forces that set off that motion, the phonons' mean energy is 57 meV, and so the Huang–Rhys factor is 10. That makes the band 0.43 eV wide at half its height in the cold, and 0.48 eV at 300 K. The two states' parabolas cross 2.2 eV up, which is the classical barrier to capture without light. Any error in HSE06's gap passes into these energies. This capture is at the level (+2/+1), 2.83 eV above the valence-band top and 0.45 eV below the conduction-band bottom. That isn't among the levels above, since the state at a charge of +2 misses being stable by 0.00 eV where it comes nearest. In that state, with one unpaired electron and 34% of the atoms' spin on one In and one Ga, it has 4 O at 1.84 to 1.90 Å, and one In atom has moved 1.1 Å away from it. Stiff modes rule the phonons' mean energy, so the Huang–Rhys factor is a lower bound. The hole is taken from its band's edge, though by this method it first traps itself in this crystal, by 0.58 eV, which would lower the zero-phonon line by as much. In our tests in GaN, this method's emission peaks were 0.15 to 0.9 eV too low.", "No run was made at a negative charge, since the search stops where PBEsol shows no level of the defect's own for more electrons, so such a state isn't ruled out.", "No charge more negative than +1 was calculated. The defect may rearrange again to take more carriers, so which of those are stable isn't known.", "These numbers aren't settled, and are only for information. With the Fermi level at the valence-band top, the formation energy came out at 4.42 eV at a charge of 0. Counted from the valence-band top, the runs put the level (+1/0) at 3.25 eV.", "O₂ is taken as no richer than at 1000 K and 1 bar, and all else is at 0 K. With the Fermi level less than 1.50 eV above the valence-band top its energy is below zero, so it would form until it had pushed the Fermi level back.", "The size correction reaches 1.9 eV in the first supercell, so the energy at a charge of +3 is less sure. Each charge's spin was chosen at a k-point that splits degenerate levels, and in PBEsol unless another came close there, so a higher one may be the true one. Only its likeliest places were calculated, so a lower one may have been missed. Only the nearest neighbours are listed, so longer bonds may be left out. HSE06 often makes so wide a gap too narrow, by a few tenths of an eV or, in the widest, by over 2 eV, so levels may lie further from one edge or both than is given, and one just inside the true gap may be missed. The edges' error also passes into the formation energies of charged states, and of those with a shallow or localised carrier."]}, "run_times": {"this_property": ["Our DFT code, r²SCAN single point (10 atoms, 98 k-points): 6 s on 4 vCPUs (Intel Xeon Platinum 8259CL).", "Our DFT code, HSE06 single point with band energies (10 atoms, 98 k-points, bands at 5 k-points): 22 s on 16 vCPUs (AMD EPYC).", "Our DFT code, r²SCAN single point with band energies (10 atoms, 243 k-points, bands at 4 k-points): 4 s on 4 vCPUs (AMD EPYC 9R05).", "Our DFT code, r²SCAN DFPT Γ-point phonons, permittivity and Born charges with their ground state (10 atoms, 192 k-points, further k-points of its own for the field's response): 4 s on one H100 GPU.", "pydefect, finite-size charge corrections, 18 runs: 2 to 3 s each on 4 vCPUs (AMD EPYC), summing to 45 s.", "Its runs, timed or not, include those on the perfect crystal, and any on an element, but not those behind its hull of competing phases."]}}